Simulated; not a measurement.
{"formula": "AgCuCdSiTe4", "space_group": "I-4", "property": "point defect", "of": {"defect": "Te vacancy"}, "method": {"name": "r²SCAN+rVV10 supercell at one k-point, searched from several starting structures in PBEsol, corrected for its size, and set against HSE06's band edges", "program": "VASP 6.6.1, with our DFT code for the band edges and the permittivity, and pydefect 0.10.1 for the correction", "known_error": "Seven anion vacancies' levels were 0.6 eV from measured ones on average; formation energies were 0.5 eV off for Schottky and Frenkel pairs, nearly all in halides, and a like calculation of neutral oxygen vacancies was 0.8 eV off."}, "notes": ["Charges from +2 to −2 were calculated, in a supercell of 48 atoms whose images lie 11.5 Å apart. There, at one mean-value k-point, away from Γ, VASP relaxed 16 defect structures with PBEsol, and then, with r²SCAN+rVV10, the best at each charge that the defect held. A relaxation stops, often at its first step in the second functional, once it is predicted to gain under 4 meV more in the first or 8 meV in the second, and that gain is counted. One that runs out of steps may have up to 50 meV left. The size correction (after Kumagai and Oba) uses a static permittivity of 11.9 to 12.7 by axis.", "The remaining notes are on the crystal's structure and ground state.", "r²SCAN+rVV10 puts Cu's and Ag's filled d levels too high, so such a compound's gap is typically 0.6 to 1.1 eV too narrow, and can close.", "With spin–orbit coupling a gap in r²SCAN+rVV10 is usually too narrow, so it needn't be nearer the real one than the gap without."], "caution": "Some of these results are doubtful; see the notes after them.", "structure": {"cell": {"a": 6.231, "c": 12.021}, "sites": [["Ag", "2a", 0, 0, 0], ["Cu", "2b", 0, 0, 0.5], ["Cd", "2c", 0, 0.5, 0.25], ["Si", "2d", 0, 0.5, 0.75], ["Te", "8g", 0.2151, 0.2581, 0.6214]], "relaxed_in": "r²SCAN+rVV10", "starting_structure": "a calculated one from the Open Quantum Materials Database"}, "values": {"host_band_gap_eV": 1.16, "stable_charges": null, "transition_levels": [{"charges": "0/-1", "above_valence_band_eV": null, "below_conduction_band_eV": null}, {"charges": "-1/-2", "above_valence_band_eV": null, "below_conduction_band_eV": null}], "formation_energy_with_fermi_level_at_valence_band_top_eV": {"0": 2.08, "-1": 2.99, "-2": 4.07}, "formation_energy_with_fermi_level_in_mid_gap_eV": 2.08, "growth_for_these_energies": {"favours_the_defect": "most", "chemical_potentials_from_elements_at_0_K_eV": {"Te": -0.01}, "in_equilibrium_with": ["the phases into which the crystal would decompose, in its place", "solid CdTe from the Materials Project", "solid Si₂Te₃ from our own calculations", "solid Ag₈SiTe₆ from Alexandria", "solid Cu₃SiTe₄ from Alexandria"]}, "unpaired_electrons": {"0": 0, "-1": 1, "-2": 0}}, "ground_state": {"method": "r²SCAN+rVV10", "program": "our DFT code", "energy_above_hull_meV_per_atom": 12, "magnetic_order": "none"}, "notes_on_the_results": {"notes": ["Aligned by the mean electrostatic potential, HSE06's valence-band top lies 0.37 eV below r²SCAN+rVV10's, and its conduction-band bottom 0.15 eV above r²SCAN+rVV10's, whose gap is 0.64 eV with the supercell's settings. These values leave out spin–orbit coupling, which narrows the ground state's gap by 0.18 eV. Unless it is said below, a deep level stays put while those edges move, so its depth changes by that edge's shift.", "It isn't known whether the defect can turn positive.", "At a charge of 0, one Ag atom nearby moves 1.5 Å towards the site, and then has 1 Si at 2.56 Å, 1 Cd at 2.92 Å and 1 Te at 3.07 Å. At a charge of −1, with one unpaired electron and 62% of the atoms' spin on one Cu, one Ag, one Si, four Te and one Cd, one Ag atom nearby moves 2.3 Å, into the empty site, and then has 1 Si at 2.47 Å, 1 Cu at 2.67 Å and 1 Cd at 2.73 Å. At a charge of −2, one Ag atom nearby moves 2.5 Å, into the empty site, and then has 1 Si at 2.40 Å, 1 Cu at 2.61 Å and 1 Cd at 2.66 Å.", "At a charge of +2 it or the atoms near it can rearrange, but the best such structure that was found seems to miss being stable by 0.73 eV (which isn't settled) where it comes nearest: its nearest Si (at first 2.54 Å away) moves about 0.2 Å outwards, its nearest Cu (at first 2.55 Å away) moves about 0.55 Å outwards, its nearest Ag (at first 2.75 Å away) moves about 0.55 Å outwards, and its nearest Cd (at first 2.85 Å away) moves about 0.75 Å outwards.", "These energies put the crystal 12 meV per atom above its competing phases of other formulas, which is within the functional's error, so it is taken as level with them, which narrows the chemical potentials' range or fixes them.", "The following capture's numbers are only for information, and aren't settled, since its level isn't. At a charge of −1 the defect can capture a hole from the valence-band top, which frees 0.91 eV. The energy that the atoms then give to phonons is uncertain, since before they move the captured carrier may lie partly in a band, so it isn't given, and nor is what follows from it. Any error in HSE06's gap passes into these energies.", "This method gives each carrier all of its band edge's move from r²SCAN to HSE06, or none of it, though a carrier may really take a part. Carriers that several atoms near the defect share are given none, which may leave the calculated state too low at a charge of −1. Carriers in a wide orbital are given all of it, which raises the calculated state by 0.7 eV at a charge of +2 and 0.4 eV at +1, and may be too much. So the energy at a charge of +2 or +1 turns on that, and isn't settled. That leaves the list of stable charges and the levels (0/−1) and (−1/−2) unsettled.", "These numbers aren't settled, and are only for information. The charges that came out stable are 0, −1 and −2. With the Fermi level at the valence-band top, the formation energy came out at 2.81 eV at a charge of +2 and 2.54 eV at +1. Counted from the valence-band top, the runs put the level (0/−1) at 0.91 eV and the level (−1/−2) at 1.07 eV.", "The charge −1 is stable by only 0.08 eV, which is within this method's error, so it may not be stable at all. At a charge of −1 and −2 it has in effect become Ag on Te's site beside a vacancy of Ag. No barrier to that change was calculated, so a plain vacancy may persist, with other levels. Only the nearest neighbours are listed, so longer bonds may be left out."]}, "run_times": {"this_property": ["Our DFT code, r²SCAN single point, 2 runs (8 atoms): 13 s (36 k-points) and 16 s (200 k-points) on 4 vCPUs.", "Our DFT code, r²SCAN single point with band energies, 3 runs (8 atoms): from 21 s (5×5×5 k-mesh, bands at 3 k-points) to 62 s (5×5×5 k-mesh, bands at 87 k-points) on 4 vCPUs (Intel Xeon), summing to 1.8 min.", "Our DFT code, HSE06 single point with band energies (8 atoms, 75 k-points, bands at 1 k-point): 65 s on 16 vCPUs (AMD EPYC).", "Our DFT code, HSE06 single point (8 atoms, 75 k-points): 52 s on 16 vCPUs (AMD EPYC).", "Our DFT code, r²SCAN DFPT Γ-point phonons, permittivity and Born charges with their ground state (8 atoms, 200 k-points, further k-points of its own for the field's response): 1.9 min on 16 vCPUs (AMD EPYC).", "pydefect, finite-size charge corrections, 17 runs: 2 to 3 s each on 4 vCPUs (AMD EPYC), summing to 43 s.", "Its runs, timed or not, include those on the perfect crystal, and any on an element, but not those behind its hull of competing phases."]}}